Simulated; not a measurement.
{"formula": "Li2CeAcTe4", "space_group": "P2/m", "property": "magnetic ground state among collinear orders", "method": {"name": "r²SCAN+rVV10", "program": "dft", "known_error": "On compounds of Ce, Yb and the actinides in our tests, it told rightly whether a magnet has a net moment or is an antiferromagnet in 29 of 41, and gave moments to 30 of 43 that have no magnetic order."}, "notes": ["The moments are spins alone, and a site's is that within a sphere whose radius is about 0.4 of its atom's shortest bond.", "The values with spin–orbit coupling rest on a further run, with no atom moved and the spins started along c. All the others leave it out. A small change in Ce's spin doesn't show that the coupling matters little.", "r²SCAN leaves the 4f electron of trivalent Ce at the Fermi level, which can make an insulator a metal. A partly filled 4f shell has several states in r²SCAN, and a calculation can end in one that is up to 0.1 eV per atom above the lowest.", "The moment on Ce is the spin alone, without the orbital moment, which opposes the spin and is usually larger."], "caution": "Some of these results are doubtful; see the notes after them.", "values": {"magnetic_order": "antiferromagnetic", "kind_of_order_is_decided_in_this_method": true, "net_moment_μB_per_formula_unit": 0.0, "site_moments_μB": {"Ce": [1.05, -1.05]}, "with_spin_orbit": {"sizes_of_spin_moments_μB": {"Ce": 1.04}}, "without_it_on_the_same_k_points": {"sizes_of_spin_moments_μB": {"Ce": 1.05}}, "list_of_orders": [{"order": "the ground state's order (spins opposed in all of the Ce–Ce pairs at 4.58 Å, none at 7.56 Å and none at 7.94 Å)", "energy_meV_per_magnetic_atom": -0.9}, {"order": "spins opposed in all of the Ce–Ce pairs at 4.58 Å, none at 7.56 Å and half at 7.94 Å", "energy_meV_per_magnetic_atom": -0.9}, {"order": "spins opposed in all of the Ce–Ce pairs at 4.58 Å, half at 7.56 Å and none at 7.94 Å", "energy_meV_per_magnetic_atom": -0.8}, {"order": "spins opposed in all of the Ce–Ce pairs at 4.58 Å, none at 7.56 Å and all at 7.94 Å", "energy_meV_per_magnetic_atom": -0.8}, {"order": "parallel spins", "energy_meV_per_magnetic_atom": 0}]}, "structure": {"cell": {"a": 7.56, "b": 4.584, "c": 7.945, "beta": 110.5}, "sites": [["Li", "1a", 0, 0, 0], ["Li", "1f", 0, 0.5, 0.5], ["Ce", "1e", 0.5, 0.5, 0], ["Ac", "1g", 0.5, 0, 0.5], ["Te", "2m", 0.2364, 0, 0.7541], ["Te", "2n", 0.2313, 0.5, 0.2346]], "relaxed_in": "r²SCAN+rVV10", "starting_structure": "a calculated one from the Alexandria database"}, "ground_state": {"method": "r²SCAN+rVV10", "program": "dft", "energy_above_hull_meV_per_atom": 43}, "notes_on_the_results": {"notes": ["By their coarse meshes of k-points, the list's energies can be several meV off.", "The lowest orders that were compared lie within 1 meV per magnetic atom of each other, so in this method the crystal would order only below about 10 K, if at all, unless other pairs of spins couple more strongly.", "Spins are opposed in all of the Ce–Ce pairs at 4.58 Å. The spins form alternating (010) layers, 4.6 Å apart.", "This is the lowest state found from 14 collinear starts. The list's distances and energies, per Ce, are from rougher runs with fewer k-points, on the structure relaxed from parallel spins. With the full k-points, and relaxed only where that promised a gain, this state lies 0.9 meV per Ce below parallel spins. Relaxing this order promised next to no gain, so its structure is the one to which the parallel start relaxed. The list leaves out further states, from −0.8 up.", "Beside the open 4f shell of trivalent Ce, the gap in r²SCAN+rVV10 usually opens at the 4f levels, and one of this size was typically a third of HSE06's in our tests."]}}